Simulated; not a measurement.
{"material": "amorphous SiO₂/largely crystalline HfO₂ with an oxide layer of 50% Ba and 50% In, at 3.6×10¹⁴ cations/cm²", "family": "thinner and thicker dipole layers between amorphous silica and largely crystalline hafnia", "design": {"dopant": "Ba", "codopant": "In", "share": 50, "cations": 4}, "added_cations_1e14_per_cm2": {"Ba": 1.81, "In": 1.81}, "method": "Learned potentials made this structure. NEP89 quenched the two films, and PET-MAD relaxed them, and then, with every mass set to 25 u, melted the middle of the stack at 5000 K, held it at 3200 K for 4.5 ps, cooled it to 1400 K in 9 ps and then to 100 K, and relaxed it. r²SCAN at 500 eV (PAW, Γ point, dipole correction) then relaxed it for up to 12 steps, towards 0.12 eV/Å. Atoms tagged 0 stayed where the potentials put them, and those tagged 2 moved as one body. The undoped stacks' and crystalline oxides' values were calculated beforehand in the DFT code, with the same PAW files. A threshold shift is the vacuum step of a blank, which is the same stack with a layer of HfO₂, less this stack's. The blank's layer has as many cations as this one. What HSE06 adds to the blank is taken from a blank with eight. No cell was tested for whether bonds still join the silica to the hafnia.", "check_against_measurements": "At this dose the method failed its check. With La, Al and Y, mean shifts from the blank were 0.165 V off, where predicting no shift gives 0.166, though the three came out in the measured order. From the stack with no layer, which wasn't the check's zero, they were 0.05 V off. The measured values were interpolated or scaled from other doses, and the other elements and quantities are unchecked at this one. No measured shift was compared for Ba. No measured shift was compared for In.", "limits": "There is no silicon channel, gate metal or fixed charge, and the layer was put at the interface by hand. The potentials have no explicit long-range electrostatics. PET-MAD's energies favour large dipoles more than r²SCAN's do, so it probably exaggerates differences between layers. The slab's free faces can set its gap. The melt's height is fixed by an assumed volume for each oxide, which the added thickness mostly repeats.", "note": "This is one small glass. Its step scatters from glass to glass by 0.6 to 1.2 V, depending on the layer, so only the mean of many is a prediction. A state's shares are as the DFT code divides it among the atoms, and another division would give other shares.", "zero_of_the_shifts": "The blank only adds HfO₂ to HfO₂, which should shift nothing, yet its vacuum step lies 0.21 ± 0.05 V from that of the stack with no layer, for an unknown cause. So the zero of these shifts is unsure by about that much, and those from the blank were mostly more negative than the measured ones.", "threshold_shift_of_all_cells_V": {"mean": -0.468, "standard_error": 0.082, "cells": 128, "mean_from_the_stack_with_no_layer": -0.255}, "r2SCAN": {"vacuum_step_hafnia_less_silica_eV": -0.516, "slab_gap_eV": 3.451, "highest_filled_state_shares": {"O": 0.94, "Si": 0.0, "Hf": 0.04, "In": 0.01, "Ba": 0.0}, "lowest_empty_state_shares": {"O": 0.57, "Si": 0.05, "Hf": 0.05, "In": 0.3, "Ba": 0.03}, "threshold_shift_V": -0.176, "largest_force_left_eV_per_angstrom": 0.1, "dopants": {"Ba": {"effective_coordination_number": 4.04, "oxygen_bond_angstrom": 2.605, "share_of_its_oxygens_on_Si": 0.5, "share_of_its_oxygens_on_Hf": 0.6}, "In": {"effective_coordination_number": 3.92, "oxygen_bond_angstrom": 2.084, "share_of_its_oxygens_on_Si": 0.25, "share_of_its_oxygens_on_Hf": 0.75}}, "Si_O_Si_bridges": 45, "oxygens_on_one_Si": 6, "O_O_bonds": 0}, "structure_from_the_learned_potentials": {"cell_angstrom": [10.5, 10.5, 28.0], "elements": "O Si O O Si O O O O O O O Si Si O O Si Si O O Si O O O O O O Si Si O Si Si O Si Si Si O Si O O O Si Si O O O O O Si Si O O Si Si O O O O O O Si O O O O Si O O O O Si O O O O Hf O O Hf O O O O O O O Hf O O O O O O Hf O O O O Hf O O O Hf Hf O O Hf Hf O O O O O O O O Hf O Hf O Hf Hf O Hf O Hf O Hf O Hf Hf O Hf O O Hf O Hf Hf O O Hf O Hf In Ba O Ba In O O O O", "tags": "111010100010011100000100100111111011000101011111000100100001010010110010122222112211112221212122112212111122211111121222122221212111212122211211111111111", "positions_angstrom": [[0.111, 2.742, 14.868], [1.899, 8.004, 11.908], [9.102, 2.583, 11.555], [10.174, 3.996, 5.261], [5.6, 1.649, 11.749], [6.128, 1.006, 5.739], [5.495, 1.658, 10.12], [4.032, 7.667, 8.362], [0.287, 7.834, 7.577], [8.171, 8.088, 7.926], [4.701, 0.429, 12.347], [9.475, 1.37, 5.652], [5.433, 10.312, 6.633], [6.02, 4.352, 13.206], [9.765, 8.504, 9.915], [9.208, 10.365, 11.676], [9.619, 8.668, 8.326], [2.504, 10.096, 6.895], [2.319, 4.42, 5.639], [2.261, 8.677, 6.092], [0.765, 8.012, 6.032], [6.896, 6.942, 10.045], [1.303, 0.606, 6.522], [10.314, 9.224, 5.422], [8.312, 7.824, 12.059], [5.412, 8.695, 6.316], [7.575, 3.194, 5.563], [1.172, 5.284, 13.29], [4.518, 9.376, 11.889], [6.125, 8.261, 15.24], [6.829, 7.181, 11.663], [8.394, 1.18, 11.277], [10.418, 4.046, 9.786], [4.936, 7.294, 7.058], [3.358, 3.734, 14.498], [10.457, 3.412, 11.302], [6.409, 2.52, 7.865], [6.594, 1.3, 8.926], [6.242, 6.45, 7.505], [6.374, 5.762, 12.384], [8.523, 5.543, 8.485], [9.504, 8.795, 11.476], [10.264, 0.127, 6.306], [7.991, 1.096, 9.696], [0.037, 4.713, 12.267], [3.115, 8.873, 12.556], [4.839, 4.496, 14.335], [5.757, 8.339, 12.124], [9.132, 2.937, 5.969], [0.816, 5.0, 5.893], [6.099, 10.469, 8.116], [2.223, 7.868, 10.307], [6.217, 2.586, 6.24], [9.75, 4.507, 8.358], [1.89, 6.554, 12.551], [9.269, 3.171, 7.573], [0.504, 5.069, 7.491], [4.152, 6.164, 6.182], [0.719, 6.55, 5.329], [4.33, 9.41, 10.288], [3.755, 4.588, 6.412], [2.575, 4.192, 15.813], [2.544, 9.824, 8.487], [3.454, 4.271, 7.976], [0.426, 8.596, 12.226], [7.463, 6.754, 8.498], [5.342, 3.228, 12.131], [7.076, 1.202, 12.204], [3.888, 0.28, 6.492], [4.923, 3.544, 5.914], [3.265, 8.675, 9.339], [9.679, 10.195, 7.769], [4.113, 7.803, 19.078], [2.831, 2.553, 20.719], [0.106, 2.544, 20.914], [4.236, 7.794, 21.209], [2.864, 0.796, 22.67], [8.115, 0.796, 22.67], [0.57, 4.088, 16.385], [6.445, 9.288, 17.792], [0.099, 6.041, 20.918], [8.109, 4.295, 22.685], [1.346, 2.202, 17.234], [6.841, 4.322, 19.036], [4.448, 2.614, 17.302], [9.693, 5.568, 16.982], [9.482, 4.291, 21.21], [2.86, 4.293, 22.68], [0.425, 0.79, 22.729], [8.753, 0.701, 14.645], [2.823, 6.039, 20.722], [0.604, 5.585, 14.74], [8.073, 6.039, 20.724], [8.408, 5.886, 18.499], [8.082, 2.555, 20.724], [0.106, 9.539, 20.91], [4.166, 6.078, 17.058], [1.669, 7.594, 18.161], [1.573, 2.544, 22.302], [8.112, 7.792, 22.675], [9.278, 0.864, 19.101], [5.671, 7.799, 22.739], [7.896, 2.409, 15.249], [0.063, 0.817, 16.33], [1.206, 2.416, 11.576], [2.448, 4.277, 13.215], [4.236, 4.295, 21.209], [6.824, 2.547, 22.306], [5.352, 9.544, 20.917], [3.994, 9.514, 16.997], [6.747, 1.087, 18.624], [1.113, 10.104, 17.582], [1.636, 4.509, 18.232], [4.075, 4.351, 19.104], [6.97, 3.384, 16.753], [0.421, 7.792, 22.734], [5.535, 4.504, 17.58], [5.675, 0.795, 22.732], [9.487, 7.79, 21.206], [5.668, 4.295, 22.738], [5.24, 0.703, 17.402], [4.241, 0.797, 21.205], [2.86, 7.792, 22.677], [6.819, 6.044, 22.309], [5.357, 2.548, 20.916], [8.074, 2.662, 18.594], [5.349, 6.047, 20.923], [2.651, 9.389, 18.534], [2.83, 9.542, 20.721], [2.827, 6.089, 18.613], [8.213, 9.714, 18.614], [0.993, 0.065, 14.766], [1.572, 9.54, 22.302], [6.339, 1.032, 15.706], [8.082, 9.542, 20.722], [2.795, 2.73, 18.486], [0.418, 4.291, 22.736], [9.492, 0.791, 21.204], [6.822, 9.544, 22.304], [3.691, 0.781, 18.976], [9.039, 9.728, 16.747], [1.568, 6.039, 22.306], [9.007, 7.815, 18.994], [5.318, 7.817, 16.992], [1.451, 1.676, 13.6], [0.343, 7.867, 16.045], [9.23, 2.439, 16.864], [3.208, 4.122, 10.224], [7.442, 9.761, 15.266], [7.334, 3.727, 13.85], [9.371, 4.19, 19.152], [3.374, 2.151, 14.229], [6.706, 6.342, 17.458]]}, "structure_after_r2SCAN": {"cell_angstrom": [10.5, 10.5, 28.0], "elements": "O Si O O Si O O O O O O O Si Si O O Si Si O O Si O O O O O O Si Si O Si Si O Si Si Si O Si O O O Si Si O O O O O Si Si O O Si Si O O O O O O Si O O O O Si O O O O Si O O O O Hf O O Hf O O O O O O O Hf O O O O O O Hf O O O O Hf O O O Hf Hf O O Hf Hf O O O O O O O O Hf O Hf O Hf Hf O Hf O Hf O Hf O Hf Hf O Hf O O Hf O Hf Hf O O Hf O Hf In Ba O Ba In O O O O", "tags": "111010100010011100000100100111111011000101011111000100100001010010110010122222112211112221212122112212111122211111121222122221212111212122211211111111111", "positions_angstrom": [[0.523, 3.032, 14.743], [1.968, 7.982, 11.858], [9.283, 2.52, 11.502], [10.174, 3.996, 5.261], [5.714, 1.652, 11.766], [6.128, 1.006, 5.739], [5.531, 1.67, 10.135], [4.032, 7.667, 8.362], [0.287, 7.834, 7.577], [8.171, 8.088, 7.926], [4.754, 0.466, 12.334], [9.475, 1.37, 5.652], [5.433, 10.312, 6.633], [6.258, 4.414, 13.102], [9.819, 8.454, 9.899], [9.313, 10.325, 11.602], [9.619, 8.668, 8.326], [2.504, 10.096, 6.895], [2.319, 4.42, 5.639], [2.261, 8.677, 6.092], [0.765, 8.012, 6.032], [6.897, 7.011, 10.011], [1.303, 0.606, 6.522], [10.314, 9.224, 5.422], [8.36, 7.83, 12.032], [5.412, 8.695, 6.316], [7.575, 3.194, 5.563], [1.442, 5.276, 13.219], [4.556, 9.416, 11.872], [6.648, 8.644, 14.99], [6.869, 7.252, 11.626], [8.505, 1.157, 11.241], [10.422, 4.085, 9.781], [4.936, 7.294, 7.058], [3.688, 3.822, 14.478], [10.606, 3.408, 11.258], [6.409, 2.52, 7.865], [6.594, 1.3, 8.926], [6.242, 6.45, 7.505], [6.409, 5.83, 12.273], [8.523, 5.543, 8.485], [9.578, 8.75, 11.456], [10.264, 0.127, 6.306], [8.008, 1.098, 9.676], [0.249, 4.658, 12.283], [3.149, 8.894, 12.524], [5.171, 4.558, 14.302], [5.801, 8.397, 12.084], [9.132, 2.937, 5.969], [0.816, 5.0, 5.893], [6.099, 10.469, 8.116], [2.212, 7.942, 10.258], [6.217, 2.586, 6.24], [9.75, 4.507, 8.358], [2.112, 6.479, 12.334], [9.269, 3.171, 7.573], [0.504, 5.069, 7.491], [4.152, 6.164, 6.182], [0.719, 6.55, 5.329], [4.358, 9.443, 10.271], [3.755, 4.588, 6.412], [2.964, 4.4, 15.768], [2.544, 9.824, 8.487], [3.454, 4.271, 7.976], [0.469, 8.477, 12.252], [7.463, 6.754, 8.498], [5.54, 3.244, 12.114], [7.186, 1.156, 12.173], [3.888, 0.28, 6.492], [4.923, 3.544, 5.914], [3.292, 8.699, 9.331], [9.679, 10.195, 7.769], [4.652, 8.21, 18.83], [3.373, 2.99, 20.478], [0.647, 2.981, 20.672], [4.777, 8.231, 20.968], [3.405, 1.232, 22.429], [8.657, 1.233, 22.429], [0.936, 4.423, 16.369], [6.913, 9.684, 17.568], [0.641, 6.478, 20.677], [8.651, 4.732, 22.443], [1.778, 2.565, 17.203], [7.327, 4.748, 18.776], [4.971, 3.014, 17.046], [10.137, 6.006, 16.809], [10.024, 4.728, 20.968], [3.401, 4.73, 22.438], [0.966, 1.226, 22.487], [9.194, 1.087, 14.266], [3.364, 6.475, 20.48], [0.984, 5.774, 14.649], [8.614, 6.476, 20.482], [8.858, 6.324, 18.3], [8.624, 2.992, 20.482], [0.647, 9.976, 20.669], [4.662, 6.482, 16.771], [2.242, 7.999, 17.851], [2.114, 2.98, 22.06], [8.654, 8.229, 22.433], [9.79, 1.287, 18.836], [6.212, 8.236, 22.498], [8.499, 2.792, 15.006], [0.544, 1.159, 16.328], [1.411, 2.458, 11.451], [2.748, 4.292, 13.162], [4.777, 4.732, 20.967], [7.366, 2.984, 22.065], [5.893, 9.98, 20.676], [4.495, 9.935, 16.734], [7.251, 1.482, 18.41], [1.577, 10.459, 17.512], [2.118, 4.939, 18.087], [4.618, 4.782, 18.841], [7.493, 3.8, 16.47], [0.962, 8.229, 22.492], [6.05, 4.912, 17.282], [6.217, 1.232, 22.49], [10.029, 8.227, 20.965], [6.21, 4.732, 22.496], [5.757, 1.1, 17.158], [4.783, 1.234, 20.964], [3.402, 8.229, 22.435], [7.361, 6.481, 22.068], [5.898, 2.985, 20.675], [8.548, 3.089, 18.381], [5.89, 6.484, 20.681], [3.207, 9.787, 18.31], [3.371, 9.979, 20.479], [3.36, 6.497, 18.367], [8.666, 10.146, 18.395], [1.363, 0.276, 14.748], [2.113, 9.976, 22.06], [6.91, 1.431, 15.511], [8.623, 9.979, 20.48], [3.336, 3.158, 18.258], [0.959, 4.728, 22.494], [10.034, 1.228, 20.962], [7.364, 9.981, 22.062], [4.228, 1.202, 18.732], [9.472, 10.173, 16.521], [2.11, 6.476, 22.064], [9.491, 8.251, 18.748], [5.815, 8.224, 16.73], [1.767, 1.837, 13.512], [0.744, 8.224, 15.851], [9.743, 2.862, 16.705], [3.395, 3.991, 10.257], [7.935, 10.164, 14.954], [7.691, 3.934, 13.57], [9.871, 4.605, 18.903], [3.694, 2.238, 14.236], [7.197, 6.76, 17.199]]}, "run_times": ["melt and quench of 2 cells with the learned potential PET-MAD, 64 runs (153 atoms): 2,117 to 4,718 s each on 4 vCPUs (AMD EPYC, Intel Xeon).", "r²SCAN relaxation, 128 runs (153 atoms): 93 to 873 s each on 16 vCPUs (AMD EPYC, Intel Xeon).", "HSE06 single point, 4 runs (153 atoms): 339 to 853 s each on 16 vCPUs (AMD EPYC, Intel Xeon)."]}